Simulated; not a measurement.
{"formula": "NiZrSe2", "space_group": "P2/m", "property": "band gap", "method": {"name": "HSE06, without phonons or spin–orbit coupling", "program": "dft", "known_error": "In our tests HSE06 closed several narrow gaps, of up to 0.3 eV, and an optical one of 0.75 eV. A zero can also be false where the real crystal has a lower symmetry."}, "notes": ["The calculation keeps the crystal's symmetry, so it could miss a gap that needs orbitals or charges to order, or atoms to pair."], "structure": {"cell": {"a": 6.097, "b": 3.864, "c": 6.59, "beta": 91.28}, "sites": [["Ni", "2m", 0.3299, 0, 0.3442], ["Zr", "1a", 0, 0, 0], ["Zr", "1f", 0, 0.5, 0.5], ["Se", "2m", 0.2668, 0, 0.6855], ["Se", "2n", 0.2641, 0.5, 0.1629]], "relaxed_in": "r²SCAN", "starting_structure": "a calculated one from the Alexandria database"}, "values": {"band_gap_eV": 0.0}, "ground_state": {"method": "r²SCAN", "program": "dft", "energy_above_hull_meV_per_atom": 97, "band_gap_eV": 0.0, "magnetic_order": "none"}, "notes_on_the_results": {"notes": ["The valence and conduction bands overlap, by at least 0.22 eV."]}, "run_times": {"this_property": ["HSE06 single point with band energies (8 atoms, 96 k-points, bands at 13 k-points): 26 s on 16 vCPUs (AMD EPYC).", "HSE06 single point (8 atoms, 96 k-points): 18 s on 16 vCPUs (AMD EPYC).", "Together these used 12 vCPU-minutes."]}}